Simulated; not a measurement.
{"formula": "C11H13FO4", "space_group": "C2", "property": "refractive index and optical absorption", "method": {"name": "r²SCAN+rVV10 by independent particles, moved to HSE06's gap, without excitons, local fields, phonons or spin–orbit coupling", "program": "dft", "known_error": "In our tests on three crystals of molecules or rare-gas atoms the refractive index was 6 to 9% too high, partly because their relaxed cells are denser than the measured ones."}, "notes": ["Local fields, which are strong in a molecule or a molecular ion, would lower the index most along its bonds, and can halve the birefringence, though they hardly changed a carbonate's.", "The onsets rest on HSE06's gap, which is too narrow in such crystals, and leave out excitons, which lower a real edge and so take back much of that error, or reverse it. In our two tests, that gap lay 0.3 and 0.4 eV above the measured edge of absorption.", "Coordinates of k are in the reciprocal axes of the conventional cell.", "The remaining notes are on the crystal's structure and ground state.", "In a crystal of molecules, the gap in r²SCAN+rVV10 was typically 35 to 45% narrower than by G₀W₀ in our tests."], "values": {"refractive_index_at_long_wavelengths": 1.67, "electronic_permittivity": 2.8, "refractive_index_at_589_nm": 1.7, "refractive_index_at_589_nm_by_polarisation": {"at 29° from c": 1.66, "along b": 1.69, "at 17° from a": 1.76}, "birefringence_at_long_wavelengths": 0.092, "birefringence_at_589_nm": 0.101, "abbe_number": 34, "onset_of_direct_absorption_at_1_per_μm_eV": 5.19, "onset_above_band_gap_eV": 0.01, "onset_of_direct_absorption_at_10_per_μm_eV": 5.19, "direct_absorption_at_589_nm_per_μm": 0, "efficiency_of_an_ideal_solar_cell_0.5_μm_thick_by_direct_absorption_percent": 0.0}, "structure": {"cell": {"a": 13.048, "b": 5.018, "c": 15.247, "beta": 101.68}, "sites": [["C", "4c", 0.0418, 0, 0.3972], ["C", "4c", 0.0655, 0.8098, 0.3388], ["C", "4c", 0.0997, 0.2188, 0.8334], ["C", "4c", 0.1198, 0.1783, 0.4354], ["C", "4c", 0.1513, 0.7087, 0.1497], ["C", "4c", 0.1625, 0.7889, 0.3151], ["C", "4c", 0.1803, 0.5936, 0.2451], ["C", "4c", 0.1819, 0.0083, 0.8296], ["C", "4c", 0.2185, 0.5398, 0.0996], ["C", "4c", 0.2186, 0.1617, 0.4146], ["C", "4c", 0.2393, 0.9699, 0.3547], ["H", "4c", 0.0206, 0.5222, 0.0996], ["H", "4c", 0.0367, 1.0075, 0.5897], ["H", "4c", 0.0186, 0.0262, 0.9092], ["H", "4c", 0.0382, 0.2042, 0.7731], ["H", "4c", 0.1035, 0.3313, 0.4809], ["H", "4c", 0.1344, 0.4171, 0.8348], ["H", "4c", 0.1303, 0.2794, 0.0189], ["H", "4c", 0.1356, 0.4099, 0.249], ["H", "4c", 0.1483, 0.8105, 0.8345], ["H", "4c", 0.1765, 0.9161, 0.1508], ["H", "4c", 0.1842, 0.4593, 0.6625], ["H", "4c", 0.2325, 0.6389, 0.0391], ["H", "4c", 0.2209, 0.8014, 0.5558], ["O", "4c", 0.0435, 0.707, 0.1111], ["O", "4c", 0.0559, 0.197, 0.912], ["O", "4c", 0.1733, 0.2849, 0.0793], ["O", "4c", 0.211, 0.0334, 0.7437], ["F", "4c", 0.011, 0.6371, 0.6978]], "relaxed_in": "r²SCAN+rVV10", "starting_structure": "a measured one from the Crystallography Open Database"}, "ground_state": {"method": "r²SCAN+rVV10", "program": "dft", "energy_above_hull_meV_per_atom": 228, "magnetic_order": "none"}, "notes_on_the_results": {"notes": ["Every transition is moved up by 0.90 eV, which makes the least direct gap 5.19 eV, as in HSE06. That is also its band gap, to within 0.02 eV.", "The transition across r²SCAN+rVV10's least direct gap, at the zone-boundary point k = (0.5, 0.5, 0), is weak: its Kane energy 2|p|²/m is 0.35 eV, as a mean over polarisations. The first transition at that point whose mean Kane energy is 1 eV or more lies 0.22 eV higher. But absorption is strong just above that gap, so the transition across the least direct gap doesn't describe the edge.", "Some polarisation reaches 1 per μm at 5.19 eV, and at 5.36 eV all of them do, a spread of 0.17 eV. The first polarisation lies along b and the last at 3° from a, 90° apart.", "Up to 12 eV, the mean ε₂, smoothed by 0.1 eV, has peaks of 3.3 at 6.0 eV and 1.2 at 6.9 eV."]}, "run_times": {"this_property": ["HSE06 single point with band energies (58 atoms, 15 k-points, bands at 6 k-points): 43 s on 16 vCPUs (AMD EPYC).", "r²SCAN+rVV10 single point with independent-particle optics (58 atoms, 40 k-points, 20-point k-mesh for the optics, 216 bands, k·p interpolation between the k-points): 33 s on 16 vCPUs (AMD EPYC).", "r²SCAN+rVV10 single point with independent-particle optics (58 atoms, 40 k-points, 1 k-point for the optics, 83 empty bands): 41 s on 16 vCPUs (AMD EPYC).", "Together these used 31 vCPU-minutes."]}}